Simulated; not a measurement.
{"formula": "VCrGaN", "space_group": "P-3m1", "property": "relaxed structure and formation energy", "method": {"name": "r²SCAN", "program": "dft", "known_error": "On magnetic metals in our tests, it missed measured formation enthalpies by 0.08 eV per atom and volumes by 2% on average. Its competing phases and elements may have used any of our builds. Put on one zero, their energies agreed within 0.13 meV per atom in nine of ten, but about one magnetic run in fifty ended in another state."}, "notes": ["A learned potential took the relaxation's first steps, and DFT finished it. No distortion of lower symmetry was looked for, except any that an order of spins or orbitals brings, so the crystal may be unstable against one.", "The hull is built from a list of measured and predicted phases of these elements, in the same method. Most of those were relaxed by a learned potential and then loosely by DFT, which in a few left the potential's cell as it was.", "In our tests the cohesive energies of 22 transition metals missed by 0.4 eV per atom on average, and a compound carries its elements' errors in proportion.", "The states at the Fermi level are averaged over about 0.1 eV.", "A label such as N1 counts that element's sites, in the structure's order.", "Our list of phases has no other structure of this formula, so none was compared.", "r²SCAN can give a metal moments that are too large, or that the real one lacks, and can choose the wrong order."], "caution": "Some of these results are doubtful; see the notes after them.", "structure": {"cell": {"a": 2.897, "c": 12.913}, "sites": [["V", "2d", "1/3", "2/3", 0.0858], ["Cr", "2d", "1/3", "2/3", 0.4111], ["Ga", "2d", "1/3", "2/3", 0.7518], ["N", "1a", 0, 0, 0], ["N", "1b", 0, 0, 0.5]], "relaxed_in": "r²SCAN", "before_relaxation": {"source": "a calculated one from the Open Quantum Materials Database", "space_group": "P-3m1", "cell": {"a": 2.905, "c": 12.503}, "sites": [["V", "2d", "1/3", "2/3", 0.0864], ["Cr", "2d", "1/3", "2/3", 0.4207], ["Ga", "2d", "1/3", "2/3", 0.7438], ["N", "1a", 0, 0, 0], ["N", "1b", 0, 0, 0.5]]}}, "values": {"formation_energy_eV_per_atom": -0.665, "energy_above_hull_meV_per_atom": 75, "cohesive_energy_eV_per_atom": 4.61, "band_gap_eV": 0.0, "states_at_fermi_level_per_eV_per_atom": 0.59, "unenhanced_sommerfeld_coefficient_mJ_per_K2_per_mol_of_atoms": 1.38, "density_g_per_cm3": 6.6, "volume_Å3_per_atom": 11.73, "magnetic_order": "antiferromagnetic", "kind_of_order_is_decided_in_this_method": true, "net_moment_μB_per_formula_unit": 0.0, "dimensions_of_bonding": 3, "is_polar": false, "nearest_neighbours_Å": {"V–N": 2.01, "Cr–N": 2.03, "V–Ga": 2.68}, "neighbours": {"V": "3 N at 2.01 Å, 3 Ga at 2.68 Å and 9 V (3 at 2.78 and 6 at 2.90 Å)", "Cr": "3 N at 2.03 Å, 3 Ga at 2.69 Å and 9 Cr (3 at 2.84 and 6 at 2.90 Å)", "Ga": "3 V at 2.68 Å, 3 Cr at 2.69 Å and 6 Ga at 2.90 Å [anticuboctahedron]", "N1": "6 V at 2.01 Å [NV₆ octahedron]", "N2": "6 Cr at 2.03 Å [NCr₆ octahedron]"}, "lowest_mixture_of_other_formulas": [{"formula": "CrGa", "space_group": "P4/mmm", "share_of_atoms": 0.5, "formation_energy_eV_per_atom": -0.126, "structure_is_by_analogy": true}, {"formula": "VN", "space_group": "P-6m2", "share_of_atoms": 0.5, "formation_energy_eV_per_atom": -1.355, "structure_is_from": "the Materials Project"}], "energy_above_that_mixture_meV_per_atom": 75}, "notes_on_the_results": {"notes": ["Through its 3 N, V shares edges with 3 V, and corners with 9 V (V–N–V 92 to 180°). Through its 3 N, Cr shares edges with 3 Cr, and corners with 9 Cr (Cr–N–Cr 91 to 180°). That count leaves out Ga.", "The formation energy is relative to bcc V, antiferromagnetic bcc Cr, α-Ga and N₂ molecules.", "A non-collinear magnetic order, of which none was calculated, is likely to be lower.", "In its magnetic order, a distortion strains the crystal by up to 0.3% and shifts atoms by up to 0.04 Å, which is averaged out in the structure that is given. Before that averaging, Cr has 3 N (1 at 1.99, 1 at 2.03 and 1 at 2.06 Å)."]}, "run_times": {"relaxation_and_ground_state": ["The learned potential PET-OMat, first guess at the structure, which DFT may not use (8 atoms): 11 s on 4 vCPUs (AMD EPYC).", "r²SCAN single point, 9 runs (8 atoms): from 10 s (128 k-points, spin-polarised) to 31 s (972 k-points, spin-polarised) on 4 vCPUs (Intel Xeon), summing to 2.9 min.", "r²SCAN single point, 15 runs (spin-polarised): from 11 s (16 atoms, 225 k-points, light settings) to 4.0 min (32 atoms, 400 k-points) on 16 vCPUs, summing to 14 min.", "r²SCAN relaxation, 8 runs (spin-polarised): from 14 s (8 atoms, 441 k-points, 6 steps) to 1.9 min (32 atoms, 96 k-points, 7 steps) on 16 vCPUs, summing to 7.0 min.", "r²SCAN single point with band energies (32 atoms, 240 k-points, bands at 189 k-points, spin-polarised): 2.2 min on 16 vCPUs (Intel Xeon).", "Together these used 6.4 vCPU-hours."]}}